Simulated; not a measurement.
{"formula": "KRhO2", "space_group": "R-3m", "property": "effective masses", "method": {"name": "r²SCAN without spin–orbit coupling or phonons, as the bare bands' conductivity masses, averaged over each edge's carriers at 300 K", "program": "The DFT code and BoltzTraP2 26.3.1"}, "notes": ["A carrier's mass is the harmonic mean over directions.", "The distance to the next band is the least at one k-point, among the states within 0.1 eV of the edge.", "Values are capped at 50 mₑ. A heavier mass is only rough, and the interpolation's noise can make it far too light.", "Coordinates of k are in the reciprocal axes of the conventional cell.", "The remaining notes are on the crystal's structure and ground state.", "In our tests on compounds of Rh, Ir, Pd, Pt or Au with oxygen or a halogen, the gap in r²SCAN was typically 30 to 50% narrower than HSE06's, which may itself be too wide."], "caution": "Some of these results are doubtful; see the notes after them.", "values": {"electron_mass_mₑ": 1.3, "electron_masses_by_direction_mₑ": {"in the ab plane": 1.2, "along c": 1.9}, "electron_density_of_states_mass_mₑ": 4.4, "effective_density_of_conduction_states_at_300_K_per_cm3": 2.3e+20, "conduction_bottom_at": "near k = (0.31, 0, 0.91)", "distance_to_the_next_conduction_band_eV": 0.8, "hole_mass_mₑ": 8.0, "hole_masses_by_direction_mₑ": {"in the ab plane": 5.4, "along c": "over 50"}, "hole_density_of_states_mass_mₑ": 22, "effective_density_of_valence_states_at_300_K_per_cm3": 2.6e+21, "valence_top_at": "near k = (0.1, 0, 1.17)", "distance_to_the_next_valence_band_eV": 0.75}, "structure": {"cell": {"a": 3.194, "c": 17.071}, "sites": [["K", "3a", 0, 0, 0], ["Rh", "3b", 0, 0, 0.5], ["O", "6c", 0, 0, 0.2233]], "relaxed_in": "r²SCAN", "starting_structure": "a calculated one from the Alexandria database"}, "ground_state": {"method": "r²SCAN", "program": "dft", "energy_above_hull_meV_per_atom": 0, "magnetic_order": "none"}, "notes_on_the_results": {"notes": ["Holes, whose edge lies at a point near k = (0.1, 0, 1.17): 5.36 mₑ in the ab plane and 420 along c, with a harmonic mean of 7.98. Their density-of-states mass, with all bands and valleys, is 21.8 mₑ. At the edge's own wavevector, the next band lies 1.37 eV lower. Among the states within 0.1 eV of the edge, that vertical distance falls to about 0.75 eV.", "The gap of these bands, 1.78 eV, is well under HSE06's with spin–orbit coupling, 3.27, but HSE06 can overstate the gaps of such compounds, so either may be the nearer.", "The remaining notes are on the crystal's structure and ground state.", "Learned potentials relaxed some other structures of this formula and put them higher, and DFT didn't calculate them, so one may still be lower."], "on_the_method": {"known_error": "We have no test on bands as narrow as its holes', whose masses depend strongly on the functional, and whose real carriers often hop as small polarons."}}, "run_times": {"this_property": ["r²SCAN single point with band energies, 6 runs (4 atoms, 196 k-points): from 3 s (bands at 2 k-points) to 7 s (bands at 320 k-points) on 4 vCPUs, summing to 35 s.", "BoltzTraP2, band interpolation and Boltzmann transport (4 atoms, 4 bands, 623 irreducible k-points): 15 s on 4 vCPUs (AMD EPYC).", "Together these used 3.3 vCPU-minutes."]}}